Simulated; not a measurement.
{"formula": "Ba2AgSi3", "space_group": "Fddd", "property": "point defect", "of": {"defect": "In on Si's site", "site": ["Si", "32h", 0.114, 0.2953, 0.878]}, "method": {"name": "HSE06 supercell at one k-point, with the atoms held where r²SCAN left them after a search in PBEsol, and corrected for its size", "program": "VASP 6.6.1, with our DFT code for the band gap and the permittivities, our DFT code for the step to the valence-band top, and pydefect 0.10.1 for the correction", "known_error": "Only two deep acceptors' levels were checked, which were 0.06 and 0.13 eV deeper than measured; those tests had no host whose gap r²SCAN closes. Any check of this hybrid's levels against measurement, here or in the notes, used r²SCAN's step from the supercell's highest filled level to the valence-band top. None was repeated with the hybrid's own step, which is used here. That step is calculated in our DFT code, and is taken to be the same in VASP."}, "notes": ["Only the nearest neighbours are listed, so longer bonds may be left out.", "The remaining notes are on the crystal's structure and ground state.", "In an intermetallic compound, boride, carbide or silicide of a transition metal, the gap in r²SCAN can be too wide as well as too narrow."], "caution": "Some of these results are doubtful; see the notes after them.", "values": {"host_band_gap_eV": 0.17, "stable_charges": [0, -1], "transition_levels": [{"charges": "0/-1", "above_valence_band_eV": null, "below_conduction_band_eV": null}]}, "structure": {"origin_choice": 2, "cell": {"a": 8.615, "b": 14.934, "c": 19.893}, "sites": [["Ba", "16g", 0.125, 0.125, 0.0006], ["Ba", "16g", 0.125, 0.125, 0.5004], ["Ag", "16f", 0.125, 0.292, 0.125], ["Si", "16f", 0.125, 0.4653, 0.125], ["Si", "32h", 0.114, 0.2953, 0.878]], "relaxed_in": "r²SCAN", "starting_structure": "a measured one from the Crystallography Open Database"}, "ground_state": {"method": "r²SCAN", "program": "our DFT code", "energy_above_hull_meV_per_atom": 0, "magnetic_order": "none"}, "notes_on_the_results": {"notes": ["Charges from +1 to −1 were calculated, in a supercell of 72 atoms whose images lie 12.4 Å apart. There, at one mean-value k-point, away from Γ, VASP relaxed nine defect structures with PBEsol, and then, with r²SCAN, the best at each charge that the defect held. A relaxation stops, often at its first step in the second functional, once it is predicted to gain under 4 meV more in the first or 8 meV in the second, and that gain is counted. One that runs out of steps may have up to 50 meV left. The size correction (after Kumagai and Oba) uses a static permittivity of 27 to 41 by axis, from our DFT code's perturbation theory with r²SCAN. That functional gives this crystal a direct gap of only 0.11 eV, so the permittivity is a rough one, from a coarse k-mesh that avoids the points of high symmetry. Of two sites it is on the one that is lowest at a charge of −1, by 0.03 eV in PBEsol. Its other charges were started only there, and on another site its levels may differ.", "VASP then ran HSE06 on three of the defect's structures and on the perfect cell, with the atoms held. Those are the states that were stable in r²SCAN or might become so, and the hybrid hasn't tested any other charge. The valence-band top is the perfect cell's highest level, moved by HSE06's own step from its k-point to the true top, and the gap of 0.2 eV is HSE06's by our DFT code. The step from the perfect cell's highest filled level to the valence-band top is 0.15 eV, by two HSE06 runs in our DFT code on r²SCAN's structures: the perfect supercell at its one k-point, and the crystal's own cell on a k-mesh. Having only one k-point shifts that level, usually downwards through the exact exchange, and counting the step from it cancels that error.", "A carrier that is widely spread in r²SCAN isn't shown to be localised in the hybrid. In so small a cell its exchange with itself and the size correction then make its level too deep, so that isn't settled. In our tests such acceptors came out 0.15 to 0.35 eV deeper than measured.", "As the Fermi level rises through the gap, the defect's charge goes from 0 to −1. (0/−1) isn't settled, and came out 0.09 eV above the valence-band top and 0.08 eV below the conduction-band bottom. No positive state was found to be stable in the gap (though the crossing (+1/0) lies only 0.07 eV inside the valence band).", "Counting from the valence-band top, the study from r²SCAN's energies, in the same gap, has (0/−1) at 0.06 eV.", "At a charge of −1, it has 2 Si at 2.57 Å and 1 Ag at 2.73 Å, where Si had 2 Si at 2.38 Å and 1 Ag at 2.60 Å. At a charge of 0, with one unpaired electron and 39% of the atoms' spin on one In, one Ba and two Si, it has 2 Si at 2.57 Å and 1 Ag at 2.73 Å, where Si had 2 Si at 2.38 Å and 1 Ag at 2.60 Å.", "The remaining notes are on the crystal's structure and ground state.", "Learned potentials relaxed some other structures of this formula and put them higher, and DFT didn't calculate them, so one may still be lower."]}, "run_times": {"this_property": ["Our DFT code, r²SCAN single point (24 atoms, 3×3×3 k-mesh): 19 s on 4 vCPUs (AMD EPYC).", "Our DFT code, HSE06 single point with band energies, 3 runs (24 atoms, 45 k-points): from 5.8 min (bands at 2 k-points) to 7.0 min (bands at 4 k-points) on 32 vCPUs (AMD EPYC), summing to 19 min.", "Our DFT code, r²SCAN single point with band energies (24 atoms, 45 k-points, bands at 4 k-points): 13 s on 16 vCPUs (AMD EPYC).", "Our DFT code, r²SCAN DFPT permittivity and Born charges with their ground state (24 atoms, 3×3×3 k-mesh): 11 min on 16 vCPUs (AMD EPYC).", "Our DFT code, r²SCAN DFPT Γ-point phonons with their ground state (24 atoms, 3×3×3 k-mesh): 77 min on 16 vCPUs (AMD EPYC).", "pydefect, finite-size charge corrections, 11 runs: 2 to 3 s each on 4 vCPUs, summing to 29 s.", "Our DFT code, HSE06 single point of the perfect supercell for the step to the valence-band top (72 atoms, 1 k-point): 37 s on 16 vCPUs (Intel Xeon).", "Our DFT code, HSE06 single point with band edges for the step to the valence-band top (24 atoms, 48 k-points): 64 s on 16 vCPUs (Intel Xeon).", "Its runs, timed or not, include those on the perfect crystal, and the semilocal search for the defect's structures."]}}